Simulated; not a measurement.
{"formula": "Ag2MnGeSe4", "space_group": "Pmn2_1", "property": "magnetic ground state among collinear orders", "method": {"name": "r²SCAN+rVV10", "program": "dft", "known_error": "On insulators without a U in our tests, it told rightly whether a magnet has a net moment or is an antiferromagnet in 124 of 135, missed measured ordered moments by 0.4 μB on average, and gave an order to 9 of 22 that really have none. Its competing phases and elements may have used one too. Put on one zero, their energies agreed within 0.13 meV per atom in nine of ten, but about one magnetic run in fifty ended in another state."}, "notes": ["The moments are spins alone, and a site's is that within a sphere whose radius is about 0.4 of its atom's shortest bond.", "Without a U, the gap in r²SCAN+rVV10 of a compound with moments on an open d shell can be several times too narrow."], "caution": "Some of these results are doubtful; see the notes after them.", "structure": {"cell": {"a": 7.997, "b": 7.3, "c": 6.848}, "sites": [["Ag", "4b", 0.2604, 0.1837, 0], ["Mn", "2a", 0, 0.6494, 0.0327], ["Ge", "2a", 0, 0.3285, 0.5226], ["Se", "2a", 0, 0.3347, 0.1767], ["Se", "2a", 0, 0.6238, 0.6628], ["Se", "4b", 0.2417, 0.1625, 0.6229]], "relaxed_in": "r²SCAN+rVV10", "starting_structure": "a calculated one from the Materials Project"}, "values": {"magnetic_order": "antiferromagnetic", "kind_of_order_is_decided_in_this_method": true, "net_moment_μB_per_formula_unit": 0.0, "site_moments_μB": {"Mn": [4.24, -4.24]}, "list_of_orders": [{"order": "the ground state's order (spins opposed in half of the Mn–Mn pairs at 5.70 Å, all at 6.85 Å, none at 7.30 Å and half at 7.34 Å)", "energy_meV_per_magnetic_atom": -9.6}, {"order": "spins opposed in half of the Mn–Mn pairs at 5.70 Å, none at 6.85 Å, all at 7.30 Å and half at 7.34 Å", "energy_meV_per_magnetic_atom": -8.3}, {"order": "spins opposed in half of the Mn–Mn pairs at 5.70 Å, none at 6.85 Å, none at 7.30 Å and half at 7.34 Å", "energy_meV_per_magnetic_atom": -7.6}, {"order": "spins opposed in half of the Mn–Mn pairs at 5.70 Å, all at 6.85 Å, all at 7.30 Å and half at 7.34 Å", "energy_meV_per_magnetic_atom": -5.6}, {"order": "spins opposed in all of the Mn–Mn pairs at 5.70 Å, none at 6.85 Å, all at 7.30 Å and none at 7.34 Å", "energy_meV_per_magnetic_atom": -5.4}, {"order": "parallel spins", "energy_meV_per_magnetic_atom": 0}]}, "ground_state": {"method": "r²SCAN+rVV10", "program": "dft", "energy_above_hull_meV_per_atom": 21}, "notes_on_the_results": {"notes": ["By their coarse meshes of k-points, the list's energies can be several meV off.", "Spins are opposed in half of the Mn–Mn pairs at 5.70 Å and in all at 6.85 Å. The spins form alternating (101) layers, 5.2 Å apart.", "This is the lowest state found from eight collinear starts. The list's distances and energies, per Mn, are from rougher runs with fewer k-points, on the structure relaxed from parallel spins. With the full k-points, and relaxed only where that promised a gain, this state lies 9.4 meV per Mn below parallel spins. Relaxing this order promised next to no gain, so its structure is the one to which the parallel start relaxed. The list leaves out further states, from −4.1 up."]}}